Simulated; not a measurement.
{"formula": "AcCuTeO6", "space_group": "P312", "property": "refractive index and optical absorption", "method": {"name": "r²SCAN by independent particles, moved to HSE06's gap, without excitons, local fields, phonons or spin–orbit coupling", "program": "dft", "known_error": "We have no test on magnets, and in our tests on 54 other crystals with direct gaps over 1.2 eV, it missed the refractive index measured below the gap by 3% on average."}, "notes": ["The onsets share the error of HSE06's gap. In our tests on nine magnetic oxides of copper, HSE06's gap was always wider than the measured one, by 1.4 eV on average.", "The remaining notes are on the crystal's structure and ground state.", "r²SCAN can choose the wrong magnetic order, or give one to a crystal that really has none."], "caution": "Some of these results are doubtful; see the notes after them.", "structure": {"cell": {"a": 5.171, "c": 5.408}, "sites": [["Cu", "1a", 0, 0, 0], ["Ac", "1d", "1/3", "2/3", 0.5], ["Te", "1e", "2/3", "1/3", 0], ["O", "6l", 0.3424, 0.0494, 0.7968]], "relaxed_in": "r²SCAN", "starting_structure": "a calculated one from the Alexandria database"}, "values": {"refractive_index_at_long_wavelengths": 2.06, "electronic_permittivity": 4.25, "refractive_index_at_589_nm": 2.18, "refractive_index_at_589_nm_by_polarisation": {"across c": 2.24, "along c": 2.06}, "birefringence_at_long_wavelengths": 0.128, "birefringence_at_589_nm": 0.192, "abbe_number": 9.3, "onset_of_direct_absorption_at_1_per_μm_eV": 2.94, "onset_above_band_gap_eV": 0.08, "onset_of_direct_absorption_at_10_per_μm_eV": 3.1, "direct_absorption_at_589_nm_per_μm": 0, "efficiency_of_an_ideal_solar_cell_0.5_μm_thick_by_direct_absorption_percent": 4.8}, "ground_state": {"method": "r²SCAN", "program": "dft", "energy_above_hull_meV_per_atom": 0, "magnetic_order": "antiferromagnetic"}, "notes_on_the_results": {"notes": ["Every transition is moved up by 1.48 eV, which makes the least direct gap 2.94 eV, as in HSE06. The band gap in HSE06 is 2.86 eV, and without phonons nothing is absorbed between the two.", "The transition across r²SCAN's least direct gap is weak: its Kane energy 2|p|²/m is 0.01 eV, as a mean over polarisations (0.02 across c and 0.00 along c). No transition at that point up to 3.0 eV higher has a mean Kane energy of 1 eV.", "The polarisations' onsets lie close together: their spread, from where one reaches 1 per μm to where all do, is 0.01 eV.", "Up to 10 eV, the mean ε₂, smoothed by 0.1 eV, has peaks of 1.4 at 3.1 eV, 7.3 at 3.8 eV, 1.9 at 5.7 eV and 1.6 at 6.8 eV.", "Sunlight (AM1.5G) offers 2.7 mA/cm² above the band gap of 2.86 eV, of which a film 500 nm thick on a mirror, with no reflection at its front, absorbs 2.1 by direct transitions. With only the radiative loss of a perfect absorber with that gap, a film's efficiency would be 4.8%. That is as uncertain as the absorption near the edge.", "The shift exceeds the gap that it corrects, so the strength of the absorption near the edge is uncertain. Where that absorption is strong, the index is uncertain too, even at long wavelengths. In a magnet one shift for all transitions is crude, and those within an ion's own shell, which colour many such crystals, are missing. If p, d or f levels of Te form a band edge, spin–orbit coupling mixes them, which can brighten a weak or forbidden transition, though not one that parity forbids.", "The order of its spins splits polarisations that the given structure makes alike, so the spread of the onsets is unsure, and the birefringence may owe something to that order.", "The remaining notes are on the crystal's structure and ground state.", "Without a U, the gap in r²SCAN of a compound with moments on an open d shell can be several times too narrow."]}, "run_times": {"this_property": ["HSE06 single point with band energies (18 atoms, 32 k-points, bands at 3 k-points, spin-polarised): 98 s on 32 vCPUs (Intel Xeon).", "r²SCAN single point with independent-particle optics, 2 runs (18 atoms, 256 k-points, spin-polarised): 2.6 min (1 k-point for the optics, 48 empty bands) and 3.5 h (78 empty bands, k·p interpolation between the k-points) on 16 vCPUs (Intel Xeon).", "Together these used 57 vCPU-hours."]}}